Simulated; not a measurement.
{"series": "Selective deposition: a molecule's loss from a layer of each inhibitor on methylated amorphous SiO₂ (a model of SiOCH), with 2.8 Si–CH₃ and 1.4 OH per nm², by H₂ [hydrogen]", "what_changes": "the inhibitor", "about": "These values are gathered from the members' own records, and the series may have further members that aren't given here. A pair of members is compared in the methods that have both. The methods disagree on it if two put it in opposite orders, each by more than any stated margin, and it's otherwise too close to tell if one is within that margin. Signs are counted likewise. A percentage is null where the mean size is within the margin. Agreement between methods doesn't show that they're right.", "quantities": [{"quantity": "the energy of the fastest reaction's top, from the reactants, in eV", "methods_and_checks": ["Each member is the first loss from one small, full layer, of a molecule from its better-held half (or of the nearest pairs, for a disulfide). A molecule's going back as it came is left out of the losses by heat. Which sorts were searched depends on what lies near those molecules, such as a proton of the face's, so a difference between members may be their packings' doing. A lower path, or another reaction altogether, may exist. Plane-wave PAW DFT on slabs in the DFT code. Learned potentials proposed the structures, r²SCAN+rVV10 converged them, and any other method is a single point on those. Energies have no zero-point terms. The fastest of the searched reactions is taken for each member, by transition-state theory at 250 °C and 10 Pa, so its sort can change along the series. No rate can exceed the gas's collisions with a site. A star marks what is bound to the surface, and an amorphous face is one small patch, whose sites may not be typical. A product can fall back until its by-product leaves, or until a further step uses it up, which is assumed to take a second. An H atom that splits off an arriving molecule on a metal is assumed not to return. This method's transition states missed our check against measurements: r²SCAN+rVV10 put 18 of 19, mostly of small molecules on silicon and metals, lower against the gas than experiments do, and was off by 0.38 eV on average (76% of their mean size, or 3.7 decades in a rate at 250 °C), and rev-vdW-DF2 by 0.30 eV (59%). A second check judged r²SCAN+rVV10's mean errors by pass marks that we fixed beforehand. Its measurements are mostly of small molecules, and its desorptions mostly of weakly bound ones, near 200 K. The 55 free-energy barriers to desorption from metals were 22% off, mostly too high, which passes, but is no better than guessing one value for all (rev-vdW-DF2 was 30% off, mostly too low, and misses). Without Au and Ag r²SCAN+rVV10's error is 32%, which would miss. The 31 on bare oxides and graphite were 18% off, which passes (rev-vdW-DF2 was 29% off, and misses). The 20 prefactors of desorption were 1.5 decades off, mostly too high, which only just passes, but is no better than guessing one value for all. The 16 free-energy barriers to a first reaction on metals were 26% off, mostly too low, which misses (rev-vdW-DF2 was 26% off, mostly too low, and misses). The 14 free-energy barriers to a layer's decomposition on metals were 51% off, mostly too high, which misses, and is no better than guessing one value for all (rev-vdW-DF2 was 50% off, and misses). The worst was four times too high, in a perfect layer that left its fragments no free site, and 3 more layers gave no value. The 10 chances that a precursor reacts at a collision were 4.2 decades off, too high in 8, which misses, and is no better than guessing one value for all (rev-vdW-DF2 was 4.0 decades off, too high in 8, and misses). About half of those references are our estimates from the dose that saturates a face, whereas the calculation is for its best site. The 12 chances that H₂ or CH₄ reacts at a collision with a metal were 1.6 decades off, too high in 12, which passes (rev-vdW-DF2 was 1.0 decades off, too high in 10, and passes). The 43 full layers' densities were 27% off, which misses. On metals the outcome was right for 42 of 43 molecules that react on heating, and 18 of 27 that leave whole, which misses. Another 5 of its slowest cases hadn't ended. No rate was checked for a precursor of Mo, Ru or Hf, on a native oxide, or for any precursor on a layer. These are calculated steps on ideal slabs, and no forecast of whether or where a film grows, even where the methods agree. A rule that we built on such steps called 22 of 50 published cases of selective deposition rightly (44%), where always saying “no selectivity” gets 25."], "members": [{"member": "AcOH [acetic acid]", "note": "C₂H₃O₂* + H₂ → AcOH + H*.", "r²SCAN+rVV10": 1.41, "rev-vdW-DF2": 1.36, "optB88-vdW": 1.42, "HSE06-D3(BJ)": 1.37, "ωB97M-V": 1.59}, {"member": "BuPO₃H₂ [butylphosphonic acid]", "note": "C₄H₁₀O₃P* + H₂ → BuPO₃H₂ + H*.", "r²SCAN+rVV10": 1.57, "rev-vdW-DF2": 1.5, "optB88-vdW": 1.66, "HSE06-D3(BJ)": 1.57, "ωB97M-V": 1.81}, {"member": "CF₃COOH [trifluoroacetic acid]", "note": "C₂F₃O₂* + H₂ → CF₃COOH + H*.", "r²SCAN+rVV10": 1.73, "rev-vdW-DF2": 1.67, "optB88-vdW": 1.73, "HSE06-D3(BJ)": 1.74, "ωB97M-V": 1.93}, {"member": "HCOOH [formic acid]", "note": "CHO₂* + H₂ → HCOOH + H*. The layer is crowded, in that its weakest molecule gains 0.4 eV less than a lone one in r²SCAN+rVV10. Any one molecule's loss can relieve that, so a fast loss may only thin the layer.", "r²SCAN+rVV10": 1.74, "rev-vdW-DF2": 1.68, "optB88-vdW": 1.76, "HSE06-D3(BJ)": 1.72, "ωB97M-V": 1.94}, {"member": "Hhfac [hexafluoroacetylacetone (enol)]", "note": "C₅HF₆O₂* + H₂ → Hhfac + H*.", "r²SCAN+rVV10": 1.61, "rev-vdW-DF2": 1.55, "optB88-vdW": 1.62, "HSE06-D3(BJ)": 1.6, "ωB97M-V": 1.87}, {"member": "MeSO₃H [methanesulfonic acid]", "note": "CH₃O₃S* + H₂ → MeSO₃H + H*.", "r²SCAN+rVV10": 1.7, "rev-vdW-DF2": 1.6, "optB88-vdW": 1.67, "HSE06-D3(BJ)": 1.6, "ωB97M-V": 1.75}, {"member": "OctPO₃H₂ [octylphosphonic acid]", "note": "C₈H₁₈O₃P* + H₂ → OctPO₃H₂ + H*. In r²SCAN+rVV10 its products lie 0.35 eV above that top, which can matter more to its rate.", "r²SCAN+rVV10": 1.42, "rev-vdW-DF2": 1.36, "optB88-vdW": 1.44, "HSE06-D3(BJ)": 1.34, "ωB97M-V": 1.55}, {"member": "Si(nBu)(OH)₃ [butyltrihydroxysilane]", "note": "C₄H₁₁O₃Si* + H₂ → Si(nBu)(OH)₃ + H*.", "r²SCAN+rVV10": 2.52, "rev-vdW-DF2": 2.51, "optB88-vdW": 2.54, "HSE06-D3(BJ)": 2.52, "ωB97M-V": 2.6}, {"member": "SiMe₂(NMe₂)₂ [bis(dimethylamino)dimethylsilane]", "note": "C₄H₁₂NSi* + H₂ → C₄H₁₃NSi + H*.", "r²SCAN+rVV10": 2.5, "rev-vdW-DF2": 2.39, "optB88-vdW": 2.48, "HSE06-D3(BJ)": 2.52, "ωB97M-V": 2.64}, {"member": "SiMe₂(nBu)(NMe₂) [butyl(dimethylamino)dimethylsilane]", "note": "C₆H₁₅Si* + H₂ → C₆H₁₆Si + H*.", "r²SCAN+rVV10": 2.55, "rev-vdW-DF2": 2.46, "optB88-vdW": 2.52, "HSE06-D3(BJ)": 2.55, "ωB97M-V": 2.67}, {"member": "SiMe₂(nOct)(NMe₂) [(dimethylamino)dimethyl(octyl)silane]", "note": "C₁₀H₂₃Si* + H₂ → C₁₀H₂₄Si + H*.", "r²SCAN+rVV10": 2.55, "rev-vdW-DF2": 2.44, "optB88-vdW": 2.47, "HSE06-D3(BJ)": 2.54, "ωB97M-V": 2.68}, {"member": "SiMe₃(NEt₂) [(diethylamino)trimethylsilane]", "note": "C₃H₉Si* + H₂ → C₃H₁₀Si + H*.", "r²SCAN+rVV10": 2.55, "rev-vdW-DF2": 2.49, "optB88-vdW": 2.52, "HSE06-D3(BJ)": 2.55, "ωB97M-V": 2.67}, {"member": "SiMe₃(NHSiMe₃) [hexamethyldisilazane]", "note": "C₃H₉Si* + H₂ → C₃H₁₀Si + H*.", "r²SCAN+rVV10": 2.55, "rev-vdW-DF2": 2.5, "optB88-vdW": 2.53, "HSE06-D3(BJ)": 2.56, "ωB97M-V": 2.67}, {"member": "SiMe₃(NMe₂) [(dimethylamino)trimethylsilane]", "note": "C₃H₉Si* + H₂ → C₃H₁₀Si + H*.", "r²SCAN+rVV10": 2.55, "rev-vdW-DF2": 2.48, "optB88-vdW": 2.53, "HSE06-D3(BJ)": 2.57, "ωB97M-V": 2.67}, {"member": "nPrCOOH [butanoic acid]", "note": "C₄H₇O₂* + H₂ → nPrCOOH + H*.", "r²SCAN+rVV10": 1.41, "rev-vdW-DF2": 1.37, "optB88-vdW": 1.43, "HSE06-D3(BJ)": 1.34, "ωB97M-V": 1.59}, {"member": "tBuCOOH [pivalic acid]", "note": "C₅H₉O₂* + H₂ → tBuCOOH + H*.", "r²SCAN+rVV10": 1.66, "rev-vdW-DF2": 1.61, "optB88-vdW": 1.69, "HSE06-D3(BJ)": 1.65, "ωB97M-V": 1.85}], "agreement": {"margin": 0.03, "all methods": {"on_each_member's_sign": {"agree": 16, "disagree": 0}, "on_each_pair's_order": {"agree": 88, "disagree": 7, "too_close_to_tell": 25}}, "rev-vdW-DF2 against r²SCAN+rVV10": {"on_each_member's_sign": {"agree": 16, "disagree": 0}, "on_each_pair's_order": {"agree": 98, "disagree": 0, "too_close_to_tell": 22}, "mean_difference": -0.0656, "mean_absolute_difference_as_percent_of_the_mean_size": 3.3, "mean_absolute_difference_in_changes_between_members_as_percent_of_their_mean_size": 5.3}, "optB88-vdW against r²SCAN+rVV10": {"on_each_member's_sign": {"agree": 16, "disagree": 0}, "on_each_pair's_order": {"agree": 94, "disagree": 1, "too_close_to_tell": 25}, "mean_difference": -0.000625, "mean_absolute_difference_as_percent_of_the_mean_size": 1.4, "mean_absolute_difference_in_changes_between_members_as_percent_of_their_mean_size": 7.4}, "HSE06-D3(BJ) against r²SCAN+rVV10": {"on_each_member's_sign": {"agree": 16, "disagree": 0}, "on_each_pair's_order": {"agree": 92, "disagree": 1, "too_close_to_tell": 27}, "mean_difference": -0.0175, "mean_absolute_difference_as_percent_of_the_mean_size": 1.2, "mean_absolute_difference_in_changes_between_members_as_percent_of_their_mean_size": 7.0}, "ωB97M-V against r²SCAN+rVV10": {"on_each_member's_sign": {"agree": 16, "disagree": 0}, "on_each_pair's_order": {"agree": 91, "disagree": 3, "too_close_to_tell": 26}, "mean_difference": 0.154, "mean_absolute_difference_as_percent_of_the_mean_size": 7.7, "mean_absolute_difference_in_changes_between_members_as_percent_of_their_mean_size": 11.7}}}, {"quantity": "the fastest reaction's barrier from the bound molecule, in eV", "methods_and_checks": ["Each member is the first loss from one small, full layer, of a molecule from its better-held half (or of the nearest pairs, for a disulfide). A molecule's going back as it came is left out of the losses by heat. Which sorts were searched depends on what lies near those molecules, such as a proton of the face's, so a difference between members may be their packings' doing. A lower path, or another reaction altogether, may exist. Plane-wave PAW DFT on slabs in the DFT code. Learned potentials proposed the structures, r²SCAN+rVV10 converged them, and any other method is a single point on those. Energies have no zero-point terms. The fastest of the searched reactions is taken for each member, by transition-state theory at 250 °C and 10 Pa, so its sort can change along the series. No rate can exceed the gas's collisions with a site. A star marks what is bound to the surface, and an amorphous face is one small patch, whose sites may not be typical. A product can fall back until its by-product leaves, or until a further step uses it up, which is assumed to take a second. An H atom that splits off an arriving molecule on a metal is assumed not to return. This method's transition states missed our check against measurements: r²SCAN+rVV10 put 18 of 19, mostly of small molecules on silicon and metals, lower against the gas than experiments do, and was off by 0.38 eV on average (76% of their mean size, or 3.7 decades in a rate at 250 °C), and rev-vdW-DF2 by 0.30 eV (59%). A second check judged r²SCAN+rVV10's mean errors by pass marks that we fixed beforehand. Its measurements are mostly of small molecules, and its desorptions mostly of weakly bound ones, near 200 K. The 55 free-energy barriers to desorption from metals were 22% off, mostly too high, which passes, but is no better than guessing one value for all (rev-vdW-DF2 was 30% off, mostly too low, and misses). Without Au and Ag r²SCAN+rVV10's error is 32%, which would miss. The 31 on bare oxides and graphite were 18% off, which passes (rev-vdW-DF2 was 29% off, and misses). The 20 prefactors of desorption were 1.5 decades off, mostly too high, which only just passes, but is no better than guessing one value for all. The 16 free-energy barriers to a first reaction on metals were 26% off, mostly too low, which misses (rev-vdW-DF2 was 26% off, mostly too low, and misses). The 14 free-energy barriers to a layer's decomposition on metals were 51% off, mostly too high, which misses, and is no better than guessing one value for all (rev-vdW-DF2 was 50% off, and misses). The worst was four times too high, in a perfect layer that left its fragments no free site, and 3 more layers gave no value. The 10 chances that a precursor reacts at a collision were 4.2 decades off, too high in 8, which misses, and is no better than guessing one value for all (rev-vdW-DF2 was 4.0 decades off, too high in 8, and misses). About half of those references are our estimates from the dose that saturates a face, whereas the calculation is for its best site. The 12 chances that H₂ or CH₄ reacts at a collision with a metal were 1.6 decades off, too high in 12, which passes (rev-vdW-DF2 was 1.0 decades off, too high in 10, and passes). The 43 full layers' densities were 27% off, which misses. On metals the outcome was right for 42 of 43 molecules that react on heating, and 18 of 27 that leave whole, which misses. Another 5 of its slowest cases hadn't ended. No rate was checked for a precursor of Mo, Ru or Hf, on a native oxide, or for any precursor on a layer. These are calculated steps on ideal slabs, and no forecast of whether or where a film grows, even where the methods agree. A rule that we built on such steps called 22 of 50 published cases of selective deposition rightly (44%), where always saying “no selectivity” gets 25."], "members": [{"member": "AcOH [acetic acid]", "note": "C₂H₃O₂* + H₂ → AcOH + H*.", "r²SCAN+rVV10": 1.48, "rev-vdW-DF2": 1.44, "optB88-vdW": 1.53, "HSE06-D3(BJ)": 1.46, "ωB97M-V": 1.68}, {"member": "BuPO₃H₂ [butylphosphonic acid]", "note": "C₄H₁₀O₃P* + H₂ → BuPO₃H₂ + H*.", "r²SCAN+rVV10": 1.66, "rev-vdW-DF2": 1.59, "optB88-vdW": 1.8, "HSE06-D3(BJ)": 1.68, "ωB97M-V": 1.92}, {"member": "CF₃COOH [trifluoroacetic acid]", "note": "C₂F₃O₂* + H₂ → CF₃COOH + H*.", "r²SCAN+rVV10": 1.81, "rev-vdW-DF2": 1.77, "optB88-vdW": 1.88, "HSE06-D3(BJ)": 1.85, "ωB97M-V": 2.03}, {"member": "HCOOH [formic acid]", "note": "CHO₂* + H₂ → HCOOH + H*. The layer is crowded, in that its weakest molecule gains 0.4 eV less than a lone one in r²SCAN+rVV10. Any one molecule's loss can relieve that, so a fast loss may only thin the layer.", "r²SCAN+rVV10": 1.82, "rev-vdW-DF2": 1.78, "optB88-vdW": 1.89, "HSE06-D3(BJ)": 1.82, "ωB97M-V": 2.03}, {"member": "Hhfac [hexafluoroacetylacetone (enol)]", "note": "C₅HF₆O₂* + H₂ → Hhfac + H*.", "r²SCAN+rVV10": 1.65, "rev-vdW-DF2": 1.6, "optB88-vdW": 1.69, "HSE06-D3(BJ)": 1.67, "ωB97M-V": 1.93}, {"member": "MeSO₃H [methanesulfonic acid]", "note": "CH₃O₃S* + H₂ → MeSO₃H + H*.", "r²SCAN+rVV10": 1.77, "rev-vdW-DF2": 1.7, "optB88-vdW": 1.81, "HSE06-D3(BJ)": 1.71, "ωB97M-V": 1.85}, {"member": "OctPO₃H₂ [octylphosphonic acid]", "note": "C₈H₁₈O₃P* + H₂ → OctPO₃H₂ + H*. In r²SCAN+rVV10 its products lie 0.35 eV above that top, which can matter more to its rate.", "r²SCAN+rVV10": 1.52, "rev-vdW-DF2": 1.47, "optB88-vdW": 1.65, "HSE06-D3(BJ)": 1.5, "ωB97M-V": 1.71}, {"member": "Si(nBu)(OH)₃ [butyltrihydroxysilane]", "note": "C₄H₁₁O₃Si* + H₂ → Si(nBu)(OH)₃ + H*.", "r²SCAN+rVV10": 2.62, "rev-vdW-DF2": 2.61, "optB88-vdW": 2.67, "HSE06-D3(BJ)": 2.63, "ωB97M-V": 2.71}, {"member": "SiMe₂(NMe₂)₂ [bis(dimethylamino)dimethylsilane]", "note": "C₄H₁₂NSi* + H₂ → C₄H₁₃NSi + H*.", "r²SCAN+rVV10": 2.55, "rev-vdW-DF2": 2.45, "optB88-vdW": 2.56, "HSE06-D3(BJ)": 2.59, "ωB97M-V": 2.71}, {"member": "SiMe₂(nBu)(NMe₂) [butyl(dimethylamino)dimethylsilane]", "note": "C₆H₁₅Si* + H₂ → C₆H₁₆Si + H*.", "r²SCAN+rVV10": 2.58, "rev-vdW-DF2": 2.5, "optB88-vdW": 2.58, "HSE06-D3(BJ)": 2.6, "ωB97M-V": 2.71}, {"member": "SiMe₂(nOct)(NMe₂) [(dimethylamino)dimethyl(octyl)silane]", "note": "C₁₀H₂₃Si* + H₂ → C₁₀H₂₄Si + H*.", "r²SCAN+rVV10": 2.63, "rev-vdW-DF2": 2.53, "optB88-vdW": 2.6, "HSE06-D3(BJ)": 2.64, "ωB97M-V": 2.78}, {"member": "SiMe₃(NEt₂) [(diethylamino)trimethylsilane]", "note": "C₃H₉Si* + H₂ → C₃H₁₀Si + H*.", "r²SCAN+rVV10": 2.62, "rev-vdW-DF2": 2.57, "optB88-vdW": 2.64, "HSE06-D3(BJ)": 2.64, "ωB97M-V": 2.76}, {"member": "SiMe₃(NHSiMe₃) [hexamethyldisilazane]", "note": "C₃H₉Si* + H₂ → C₃H₁₀Si + H*.", "r²SCAN+rVV10": 2.62, "rev-vdW-DF2": 2.57, "optB88-vdW": 2.64, "HSE06-D3(BJ)": 2.64, "ωB97M-V": 2.76}, {"member": "SiMe₃(NMe₂) [(dimethylamino)trimethylsilane]", "note": "C₃H₉Si* + H₂ → C₃H₁₀Si + H*.", "r²SCAN+rVV10": 2.58, "rev-vdW-DF2": 2.52, "optB88-vdW": 2.59, "HSE06-D3(BJ)": 2.62, "ωB97M-V": 2.71}, {"member": "nPrCOOH [butanoic acid]", "note": "C₄H₇O₂* + H₂ → nPrCOOH + H*.", "r²SCAN+rVV10": 1.5, "rev-vdW-DF2": 1.48, "optB88-vdW": 1.59, "HSE06-D3(BJ)": 1.47, "ωB97M-V": 1.7}, {"member": "tBuCOOH [pivalic acid]", "note": "C₅H₉O₂* + H₂ → tBuCOOH + H*.", "r²SCAN+rVV10": 1.74, "rev-vdW-DF2": 1.72, "optB88-vdW": 1.83, "HSE06-D3(BJ)": 1.76, "ωB97M-V": 1.96}], "agreement": {"margin": 0.03, "all methods": {"on_each_member's_sign": {"agree": 16, "disagree": 0}, "on_each_pair's_order": {"agree": 94, "disagree": 5, "too_close_to_tell": 21}}, "rev-vdW-DF2 against r²SCAN+rVV10": {"on_each_member's_sign": {"agree": 16, "disagree": 0}, "on_each_pair's_order": {"agree": 103, "disagree": 0, "too_close_to_tell": 17}, "mean_difference": -0.0531, "mean_absolute_difference_as_percent_of_the_mean_size": 2.6, "mean_absolute_difference_in_changes_between_members_as_percent_of_their_mean_size": 5.5}, "optB88-vdW against r²SCAN+rVV10": {"on_each_member's_sign": {"agree": 16, "disagree": 0}, "on_each_pair's_order": {"agree": 102, "disagree": 0, "too_close_to_tell": 18}, "mean_difference": 0.05, "mean_absolute_difference_as_percent_of_the_mean_size": 2.6, "mean_absolute_difference_in_changes_between_members_as_percent_of_their_mean_size": 9.9}, "HSE06-D3(BJ) against r²SCAN+rVV10": {"on_each_member's_sign": {"agree": 16, "disagree": 0}, "on_each_pair's_order": {"agree": 100, "disagree": 0, "too_close_to_tell": 20}, "mean_difference": 0.00813, "mean_absolute_difference_as_percent_of_the_mean_size": 1.2, "mean_absolute_difference_in_changes_between_members_as_percent_of_their_mean_size": 5.6}, "ωB97M-V against r²SCAN+rVV10": {"on_each_member's_sign": {"agree": 16, "disagree": 0}, "on_each_pair's_order": {"agree": 99, "disagree": 2, "too_close_to_tell": 19}, "mean_difference": 0.175, "mean_absolute_difference_as_percent_of_the_mean_size": 8.4, "mean_absolute_difference_in_changes_between_members_as_percent_of_their_mean_size": 12.2}}}, {"quantity": "the fastest reaction's effective free-energy barrier G at 250 °C and 10 Pa, in eV, such that its rate for a site is (kT/h) exp(−G/kT)", "methods_and_checks": ["Each member is the first loss from one small, full layer, of a molecule from its better-held half (or of the nearest pairs, for a disulfide). A molecule's going back as it came is left out of the losses by heat. Which sorts were searched depends on what lies near those molecules, such as a proton of the face's, so a difference between members may be their packings' doing. A lower path, or another reaction altogether, may exist. Plane-wave PAW DFT on slabs in the DFT code. Learned potentials proposed the structures, r²SCAN+rVV10 converged them, and any other method is a single point on those. Energies have no zero-point terms. The fastest of the searched reactions is taken for each member, by transition-state theory at 250 °C and 10 Pa, so its sort can change along the series. No rate can exceed the gas's collisions with a site. A star marks what is bound to the surface, and an amorphous face is one small patch, whose sites may not be typical. A product can fall back until its by-product leaves, or until a further step uses it up, which is assumed to take a second. An H atom that splits off an arriving molecule on a metal is assumed not to return. This method's transition states missed our check against measurements: r²SCAN+rVV10 put 18 of 19, mostly of small molecules on silicon and metals, lower against the gas than experiments do, and was off by 0.38 eV on average (76% of their mean size, or 3.7 decades in a rate at 250 °C), and rev-vdW-DF2 by 0.30 eV (59%). A second check judged r²SCAN+rVV10's mean errors by pass marks that we fixed beforehand. Its measurements are mostly of small molecules, and its desorptions mostly of weakly bound ones, near 200 K. The 55 free-energy barriers to desorption from metals were 22% off, mostly too high, which passes, but is no better than guessing one value for all (rev-vdW-DF2 was 30% off, mostly too low, and misses). Without Au and Ag r²SCAN+rVV10's error is 32%, which would miss. The 31 on bare oxides and graphite were 18% off, which passes (rev-vdW-DF2 was 29% off, and misses). The 20 prefactors of desorption were 1.5 decades off, mostly too high, which only just passes, but is no better than guessing one value for all. The 16 free-energy barriers to a first reaction on metals were 26% off, mostly too low, which misses (rev-vdW-DF2 was 26% off, mostly too low, and misses). The 14 free-energy barriers to a layer's decomposition on metals were 51% off, mostly too high, which misses, and is no better than guessing one value for all (rev-vdW-DF2 was 50% off, and misses). The worst was four times too high, in a perfect layer that left its fragments no free site, and 3 more layers gave no value. The 10 chances that a precursor reacts at a collision were 4.2 decades off, too high in 8, which misses, and is no better than guessing one value for all (rev-vdW-DF2 was 4.0 decades off, too high in 8, and misses). About half of those references are our estimates from the dose that saturates a face, whereas the calculation is for its best site. The 12 chances that H₂ or CH₄ reacts at a collision with a metal were 1.6 decades off, too high in 12, which passes (rev-vdW-DF2 was 1.0 decades off, too high in 10, and passes). The 43 full layers' densities were 27% off, which misses. On metals the outcome was right for 42 of 43 molecules that react on heating, and 18 of 27 that leave whole, which misses. Another 5 of its slowest cases hadn't ended. No rate was checked for a precursor of Mo, Ru or Hf, on a native oxide, or for any precursor on a layer. These are calculated steps on ideal slabs, and no forecast of whether or where a film grows, even where the methods agree. A rule that we built on such steps called 22 of 50 published cases of selective deposition rightly (44%), where always saying “no selectivity” gets 25."], "members": [{"member": "AcOH [acetic acid]", "note": "C₂H₃O₂* + H₂ → AcOH + H*. In r²SCAN+rVV10 that rate is 10^-12.2 s⁻¹.", "r²SCAN+rVV10": 2.61, "rev-vdW-DF2": 2.56, "optB88-vdW": 2.63, "HSE06-D3(BJ)": 2.57, "ωB97M-V": 2.79}, {"member": "BuPO₃H₂ [butylphosphonic acid]", "note": "C₄H₁₀O₃P* + H₂ → BuPO₃H₂ + H*. In r²SCAN+rVV10 that rate is 10^-13.4 s⁻¹.", "r²SCAN+rVV10": 2.75, "rev-vdW-DF2": 2.68, "optB88-vdW": 2.84, "HSE06-D3(BJ)": 2.74, "ωB97M-V": 2.99}, {"member": "CF₃COOH [trifluoroacetic acid]", "note": "C₂F₃O₂* + H₂ → CF₃COOH + H*. In r²SCAN+rVV10 that rate is 10^-15.3 s⁻¹.", "r²SCAN+rVV10": 2.94, "rev-vdW-DF2": 2.88, "optB88-vdW": 2.94, "HSE06-D3(BJ)": 2.95, "ωB97M-V": 3.14}, {"member": "HCOOH [formic acid]", "note": "CHO₂* + H₂ → HCOOH + H*. In r²SCAN+rVV10 that rate is 10^-15.4 s⁻¹. The layer is crowded, in that its weakest molecule gains 0.4 eV less than a lone one in r²SCAN+rVV10. Any one molecule's loss can relieve that, so a fast loss may only thin the layer.", "r²SCAN+rVV10": 2.95, "rev-vdW-DF2": 2.9, "optB88-vdW": 2.97, "HSE06-D3(BJ)": 2.93, "ωB97M-V": 3.15}, {"member": "Hhfac [hexafluoroacetylacetone (enol)]", "note": "C₅HF₆O₂* + H₂ → Hhfac + H*. In r²SCAN+rVV10 that rate is 10^-15.2 s⁻¹.", "r²SCAN+rVV10": 2.93, "rev-vdW-DF2": 2.87, "optB88-vdW": 2.94, "HSE06-D3(BJ)": 2.92, "ωB97M-V": 3.2}, {"member": "MeSO₃H [methanesulfonic acid]", "note": "CH₃O₃S* + H₂ → MeSO₃H + H*. In r²SCAN+rVV10 that rate is 10^-15.6 s⁻¹.", "r²SCAN+rVV10": 2.97, "rev-vdW-DF2": 2.87, "optB88-vdW": 2.94, "HSE06-D3(BJ)": 2.87, "ωB97M-V": 3.02}, {"member": "OctPO₃H₂ [octylphosphonic acid]", "note": "C₈H₁₈O₃P* + H₂ → OctPO₃H₂ + H*. In r²SCAN+rVV10 its products lie 0.35 eV above that top, which can matter more to its rate. In r²SCAN+rVV10 that rate is 10^-11.5 s⁻¹.", "r²SCAN+rVV10": 2.54, "rev-vdW-DF2": 2.49, "optB88-vdW": 2.57, "HSE06-D3(BJ)": 2.46, "ωB97M-V": 2.68}, {"member": "Si(nBu)(OH)₃ [butyltrihydroxysilane]", "note": "C₄H₁₁O₃Si* + H₂ → Si(nBu)(OH)₃ + H*. In r²SCAN+rVV10 that rate is 10^-22.0 s⁻¹.", "r²SCAN+rVV10": 3.64, "rev-vdW-DF2": 3.63, "optB88-vdW": 3.66, "HSE06-D3(BJ)": 3.63, "ωB97M-V": 3.72}, {"member": "SiMe₂(NMe₂)₂ [bis(dimethylamino)dimethylsilane]", "note": "C₄H₁₂NSi* + H₂ → C₄H₁₃NSi + H*. In r²SCAN+rVV10 that rate is 10^-22.5 s⁻¹.", "r²SCAN+rVV10": 3.69, "rev-vdW-DF2": 3.57, "optB88-vdW": 3.66, "HSE06-D3(BJ)": 3.7, "ωB97M-V": 3.82}, {"member": "SiMe₂(nBu)(NMe₂) [butyl(dimethylamino)dimethylsilane]", "note": "C₆H₁₅Si* + H₂ → C₆H₁₆Si + H*. In r²SCAN+rVV10 that rate is 10^-22.5 s⁻¹.", "r²SCAN+rVV10": 3.69, "rev-vdW-DF2": 3.6, "optB88-vdW": 3.66, "HSE06-D3(BJ)": 3.69, "ωB97M-V": 3.81}, {"member": "SiMe₂(nOct)(NMe₂) [(dimethylamino)dimethyl(octyl)silane]", "note": "C₁₀H₂₃Si* + H₂ → C₁₀H₂₄Si + H*. In r²SCAN+rVV10 that rate is 10^-22.0 s⁻¹.", "r²SCAN+rVV10": 3.63, "rev-vdW-DF2": 3.52, "optB88-vdW": 3.55, "HSE06-D3(BJ)": 3.62, "ωB97M-V": 3.76}, {"member": "SiMe₃(NEt₂) [(diethylamino)trimethylsilane]", "note": "C₃H₉Si* + H₂ → C₃H₁₀Si + H*. In r²SCAN+rVV10 that rate is 10^-22.2 s⁻¹.", "r²SCAN+rVV10": 3.66, "rev-vdW-DF2": 3.6, "optB88-vdW": 3.64, "HSE06-D3(BJ)": 3.66, "ωB97M-V": 3.78}, {"member": "SiMe₃(NHSiMe₃) [hexamethyldisilazane]", "note": "C₃H₉Si* + H₂ → C₃H₁₀Si + H*. In r²SCAN+rVV10 that rate is 10^-22.3 s⁻¹.", "r²SCAN+rVV10": 3.67, "rev-vdW-DF2": 3.61, "optB88-vdW": 3.65, "HSE06-D3(BJ)": 3.67, "ωB97M-V": 3.78}, {"member": "SiMe₃(NMe₂) [(dimethylamino)trimethylsilane]", "note": "C₃H₉Si* + H₂ → C₃H₁₀Si + H*. In r²SCAN+rVV10 that rate is 10^-22.4 s⁻¹.", "r²SCAN+rVV10": 3.68, "rev-vdW-DF2": 3.61, "optB88-vdW": 3.66, "HSE06-D3(BJ)": 3.69, "ωB97M-V": 3.8}, {"member": "nPrCOOH [butanoic acid]", "note": "C₄H₇O₂* + H₂ → nPrCOOH + H*. In r²SCAN+rVV10 that rate is 10^-12.0 s⁻¹.", "r²SCAN+rVV10": 2.6, "rev-vdW-DF2": 2.56, "optB88-vdW": 2.63, "HSE06-D3(BJ)": 2.54, "ωB97M-V": 2.78}, {"member": "tBuCOOH [pivalic acid]", "note": "C₅H₉O₂* + H₂ → tBuCOOH + H*. In r²SCAN+rVV10 that rate is 10^-14.6 s⁻¹.", "r²SCAN+rVV10": 2.86, "rev-vdW-DF2": 2.81, "optB88-vdW": 2.89, "HSE06-D3(BJ)": 2.85, "ωB97M-V": 3.05}], "agreement": {"margin": 0.05, "all methods": {"on_each_member's_sign": {"agree": 16, "disagree": 0}, "on_each_pair's_order": {"agree": 87, "disagree": 1, "too_close_to_tell": 32}}, "rev-vdW-DF2 against r²SCAN+rVV10": {"on_each_member's_sign": {"agree": 16, "disagree": 0}, "on_each_pair's_order": {"agree": 93, "disagree": 0, "too_close_to_tell": 27}, "mean_difference": -0.0656, "mean_absolute_difference_as_percent_of_the_mean_size": 2.1, "mean_absolute_difference_in_changes_between_members_as_percent_of_their_mean_size": 5.9}, "optB88-vdW against r²SCAN+rVV10": {"on_each_member's_sign": {"agree": 16, "disagree": 0}, "on_each_pair's_order": {"agree": 90, "disagree": 0, "too_close_to_tell": 30}, "mean_difference": 0.00125, "mean_absolute_difference_as_percent_of_the_mean_size": 0.9, "mean_absolute_difference_in_changes_between_members_as_percent_of_their_mean_size": 8.2}, "HSE06-D3(BJ) against r²SCAN+rVV10": {"on_each_member's_sign": {"agree": 16, "disagree": 0}, "on_each_pair's_order": {"agree": 93, "disagree": 0, "too_close_to_tell": 27}, "mean_difference": -0.02, "mean_absolute_difference_as_percent_of_the_mean_size": 0.7, "mean_absolute_difference_in_changes_between_members_as_percent_of_their_mean_size": 6.6}, "ωB97M-V against r²SCAN+rVV10": {"on_each_member's_sign": {"agree": 16, "disagree": 0}, "on_each_pair's_order": {"agree": 91, "disagree": 0, "too_close_to_tell": 29}, "mean_difference": 0.154, "mean_absolute_difference_as_percent_of_the_mean_size": 4.8, "mean_absolute_difference_in_changes_between_members_as_percent_of_their_mean_size": 12.8}}}]}